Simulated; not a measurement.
{"series": "Al(N(CH3)2)2(MeCp)* → Al(N(CH3)2)2* + (MeCp)* (MeCp is methylcyclopentadienyl, C6H7), on the clean faces of conductors", "what_changes": "the face", "about": "These values are gathered from the members' own records, and the series may have further members that aren't given here. A pair of members is compared in the methods that have both. The methods disagree on it if two put it in opposite orders, each by more than any stated margin, and it's otherwise too close to tell if one is within that margin. Signs are counted likewise. A percentage is null where the mean size is within the margin. Agreement between methods doesn't show that they're right.", "quantities": [{"quantity": "the reaction's energy, in eV", "methods_and_checks": ["Plane-wave PAW DFT. rev-vdW-DF2 made the structures and vibrations, from starts that learned potentials proposed, and r²SCAN+rVV10, optB88-vdW and RPBE are single points on those structures. optB88-vdW is close kin to rev-vdW-DF2, so their agreement shows little, and RPBE has no dispersion, so it binds large fragments too weakly. A star marks what is adsorbed. Each fragment is alone in its cell on a clean face, where a film that grows is crowded and rough. Energies are electronic, with no zero-point energy unless they say so. Against 9 binding energies of H, O and small molecules on Ru, Rh and Ir, derived from measurements, the mean absolute error was 0.33 eV (29% of the mean size) in rev-vdW-DF2, 0.49 (43%) in r²SCAN+rVV10, 0.33 (29%) in optB88-vdW and 0.29 (25%) in RPBE. In rev-vdW-DF2, all of them were too strong. RPBE's error is mostly that of NH₃ and two alkanes, which it binds too weakly or not at all. In rev-vdW-DF2, 7 differences between them of over 0.2 eV (0.61 on average) were 25% off, and 100% had the right sign. So rev-vdW-DF2 missed our pass mark (0.2 eV and 25%, with differences under 50% off and 85% right in sign). Trends between faces are barely tested. No measured case had a halogen, a precursor or a large ligand, or was on Mo or a compound. In all 26 whole reactions that were checked against tabulated enthalpies (of metal halides, carbonyls and RuO₄), all four methods put the way from the gaseous precursor to the film too far uphill, by a mean 1.6 to 1.9 eV a molecule (47% to 57% of the mean size). Their spread doesn't show this error, and how it's shared among the steps is unknown."], "members": [{"member": "Al₃Sc(111)", "rev-vdW-DF2": -0.81, "r²SCAN+rVV10": -0.8, "optB88-vdW": -0.72, "RPBE": -1.14}, {"member": "D0₂₃-ZrAl₃(110)", "rev-vdW-DF2": -0.24, "r²SCAN+rVV10": -0.23, "optB88-vdW": -0.19, "RPBE": -0.7}], "agreement": {"margin": 0.05, "all methods but RPBE": {"on_each_member's_sign": {"agree": 2, "disagree": 0}, "on_each_pair's_order": {"agree": 1, "disagree": 0}}, "all methods": {"on_each_member's_sign": {"agree": 2, "disagree": 0}, "on_each_pair's_order": {"agree": 1, "disagree": 0}}, "r²SCAN+rVV10 against rev-vdW-DF2": {"on_each_member's_sign": {"agree": 2, "disagree": 0}, "on_each_pair's_order": {"agree": 1, "disagree": 0}, "mean_difference": 0.01, "mean_absolute_difference_as_percent_of_the_mean_size": 1.9, "mean_absolute_difference_in_changes_between_members_as_percent_of_their_mean_size": 0.0}, "optB88-vdW against rev-vdW-DF2": {"on_each_member's_sign": {"agree": 2, "disagree": 0}, "on_each_pair's_order": {"agree": 1, "disagree": 0}, "mean_difference": 0.07, "mean_absolute_difference_as_percent_of_the_mean_size": 13.3, "mean_absolute_difference_in_changes_between_members_as_percent_of_their_mean_size": 7.0}, "RPBE against rev-vdW-DF2": {"on_each_member's_sign": {"agree": 2, "disagree": 0}, "on_each_pair's_order": {"agree": 1, "disagree": 0}, "mean_difference": -0.395, "mean_absolute_difference_as_percent_of_the_mean_size": 75.2, "mean_absolute_difference_in_changes_between_members_as_percent_of_their_mean_size": 22.8}}}, {"quantity": "the barrier, as the rise from the reactants to the highest of them, the top and the products, in eV", "methods_and_checks": ["Plane-wave PAW DFT. rev-vdW-DF2 made the structures and vibrations, from starts that learned potentials proposed, and r²SCAN+rVV10, optB88-vdW and RPBE are single points on those structures. optB88-vdW is close kin to rev-vdW-DF2, so their agreement shows little, and RPBE has no dispersion, so it binds large fragments too weakly. A star marks what is adsorbed. Each fragment is alone in its cell on a clean face, where a film that grows is crowded and rough. Energies are electronic, with no zero-point energy unless they say so. Against 15 barriers of small molecules on Ru, Rh, Ir and NiAl, derived from measurements (three are those of functionals that match molecular beams, one of them RPBE), the mean absolute error was 0.41 eV (46% of the mean size) in rev-vdW-DF2, 0.50 (55%) in r²SCAN+rVV10, 0.35 (39%) in optB88-vdW and 0.16 (18%) in RPBE. On average rev-vdW-DF2 put the 7 from the gas 0.56 eV (77%) too low, the 5 splittings on the surface 0.29 eV (31%) too low and the 3 recombinations 0.28 eV (22%) too high. In rev-vdW-DF2, 29 differences between them of over 0.2 eV (0.87 on average) were 58% off, and 86% had the right sign. So rev-vdW-DF2 missed our pass mark (0.2 eV and 25%, with differences under 50% off and 85% right in sign). RPBE met it. Trends between faces are barely tested. No measured case had a halogen, a precursor or a large ligand, or was on Mo or a silicide. In all 26 whole reactions that were checked against tabulated enthalpies (of metal halides, carbonyls and RuO₄), all four methods put the way from the gaseous precursor to the film too far uphill, by a mean 1.6 to 1.9 eV a molecule (47% to 57% of the mean size). Their spread doesn't show this error, and how it's shared among the steps is unknown."], "members": [{"member": "Al₃Sc(111)", "rev-vdW-DF2": 0.34, "r²SCAN+rVV10": 0.39, "optB88-vdW": 0.38, "RPBE": 0.21}, {"member": "D0₂₃-ZrAl₃(110)", "rev-vdW-DF2": 0.47, "r²SCAN+rVV10": 0.47, "optB88-vdW": 0.5, "RPBE": 0.37}], "agreement": {"margin": 0.05, "all methods but RPBE": {"on_each_member's_sign": {"agree": 2, "disagree": 0}, "on_each_pair's_order": {"agree": 1, "disagree": 0}}, "all methods": {"on_each_member's_sign": {"agree": 2, "disagree": 0}, "on_each_pair's_order": {"agree": 1, "disagree": 0}}, "r²SCAN+rVV10 against rev-vdW-DF2": {"on_each_member's_sign": {"agree": 2, "disagree": 0}, "on_each_pair's_order": {"agree": 1, "disagree": 0}, "mean_difference": 0.025, "mean_absolute_difference_as_percent_of_the_mean_size": 6.2, "mean_absolute_difference_in_changes_between_members_as_percent_of_their_mean_size": 38.5}, "optB88-vdW against rev-vdW-DF2": {"on_each_member's_sign": {"agree": 2, "disagree": 0}, "on_each_pair's_order": {"agree": 1, "disagree": 0}, "mean_difference": 0.035, "mean_absolute_difference_as_percent_of_the_mean_size": 8.6, "mean_absolute_difference_in_changes_between_members_as_percent_of_their_mean_size": 7.7}, "RPBE against rev-vdW-DF2": {"on_each_member's_sign": {"agree": 2, "disagree": 0}, "on_each_pair's_order": {"agree": 1, "disagree": 0}, "mean_difference": -0.115, "mean_absolute_difference_as_percent_of_the_mean_size": 28.4, "mean_absolute_difference_in_changes_between_members_as_percent_of_their_mean_size": 23.1}}}]}